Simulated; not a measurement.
{"formula": "IrInSn2", "space_group": "Cmcm", "property": "electric field gradients and quadrupole couplings", "method": {"name": "r²SCAN", "program": "dft", "known_error": "These runs use's own PAW data, which differ from the ground state's."}, "notes": ["The gradients are for atoms at rest. Vzz is the tensor's principal value of largest size. A coupling is the size of eQVzz/h, for the isotope's tabulated quadrupole moment Q (Stone, IAEA, INDC(NDS)-0833, 2021).", "Spin–orbit coupling is left out, which can move the gradients at and beside Ir, In and Sn. In our tests it moved some heavy elements' by next to nothing, and Bi's in Bi₂Se₃ by over half.", "The remaining notes are on the crystal's structure and ground state.", "r²SCAN puts grey tin, the reference for Sn, about 0.1 eV per atom too far below white tin, the metal (against the real difference in Mehl et al., arXiv:2010.07168). So a metal's formation energy can be about 0.1 eV too high for each Sn atom, as our fit to measured intermetallics also finds, with a wide scatter. That changes its energy above the hull only where elemental Sn is a competing phase."], "caution": "Some of these results are doubtful; see the notes after them.", "values": {"sites": {"Ir": {"Vzz_1e21_V_per_m2": -3.73, "asymmetry": 0.8, "Vzz_axis": "along a", "isotope": "191Ir", "quadrupole_coupling_size_MHz": 73.7, "highest_NQR_line_MHz": 40.6}, "In": {"Vzz_1e21_V_per_m2": 22.9, "asymmetry": 0.6, "isotope": "115In", "quadrupole_coupling_size_MHz": 427, "highest_NQR_line_MHz": 69.0}, "Sn": {"Vzz_1e21_V_per_m2": 8.6, "asymmetry": 0.0}}}, "structure": {"cell": {"a": 4.207, "b": 9.622, "c": 8.501}, "sites": [["Ir", "4c", 0, 0.2153, 0.25], ["In", "4c", 0, 0.9261, 0.25], ["Sn", "8f", 0, 0.357, 0.5496]], "relaxed_in": "r²SCAN", "starting_structure": "a calculated one from the Alexandria database"}, "ground_state": {"method": "r²SCAN", "program": "dft", "energy_above_hull_meV_per_atom": 129, "magnetic_order": "none"}, "notes_on_the_results": {"notes": ["By Löwdin's projections in the DFT code, Ir's d orbitals hold 8.18 electrons, and dxy + dx²−y² − (dxz + dyz)/2 − dz² is −0.01, with z along the axis of Vzz. These counts move charge from anions to cations, so they compare only between sites with like neighbours, and to about 0.03 electron. A positive imbalance makes Vzz more positive, but uneven p orbitals, which aren't counted, often outweigh it.", "The gradient at Ir is less sure than the known error says.", "At In and Sn, a coarser mesh of k-points may change the gradient by up to a quarter, or by 0.04 × 10²¹ V/m² where it is small."]}, "run_times": {"this_property": ["r²SCAN single point with electric field gradients (8 atoms, 2,520 k-points): 43 s on 4 vCPUs (Intel Xeon).", "r²SCAN single point with electric field gradients on a coarser k-mesh as a check (8 atoms, 1,080 k-points): 64 s on 4 vCPUs (Intel Xeon).", "r²SCAN single point (8 atoms, 576 k-points): 30 s on 4 vCPUs (AMD EPYC).", "Together these used 9.1 vCPU-minutes."]}}